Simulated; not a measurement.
{"formula": "Pd3P2Se6S2", "space_group": "P-3m1", "property": "infrared spectrum", "method": {"name": "r²SCAN+rVV10, from the harmonic vibrations at Γ and the Born charges, with the response to a field in r²SCAN", "program": "dft", "known_error": "In our tests of r²SCAN on 200 measured infrared and Raman lines of 41 crystals, half of the frequencies were within 1.6% and nine in ten within 7%, soft ones worst, but no intensity was compared with a measurement."}, "notes": ["By symmetry, the optical modes are 4A1g + 5Eg, seen in Raman spectra alone; 5A2u + 7Eu, seen in infrared spectra alone; and 2A1u + A2g, seen in neither.", "Only a few kinds of bond are examined in naming a mode's motion, so it may also stretch others.", "The lines are at their harmonic, transverse frequencies. Stability away from Γ wasn't calculated. Intensities are areas, averaged over directions and for a mole of the formula as it's written. A relative one has the largest as 100, and is null where symmetry forbids the line. Brackets give the direction of the field that is absorbed. Only the main shares of the kinetic energy are given.", "The remaining notes are on the crystal's structure and ground state.", "The gap in r²SCAN+rVV10 is typically 20 to 30% too narrow, by our tests."], "structure": {"cell": {"a": 7.149, "c": 7.353}, "sites": [["Pd", "3e", 0.5, 0, 0], ["P", "2d", "1/3", "2/3", 0.35], ["Se", "6i", 0.175, 0.825, 0.1923], ["S", "2d", "1/3", "2/3", 0.6109]], "relaxed_in": "r²SCAN+rVV10", "starting_structure": "a calculated one, made by putting other elements into a structure from the Materials Project or the Crystallography Open Database and relaxing it with the learned potential PET-OMat"}, "values": {"infrared_active_lines": 12, "strongest_line_cm-1": 696, "its_intensity_km_per_mol": 2208, "total_intensity_km_per_mol": 2617, "highest_polar_longitudinal_frequency_cm-1": 729, "lines": [{"frequency_cm-1": 61, "symmetry": "A1u", "relative_intensity": null, "raman_active": false, "kinetic_energy": "Se 61%, Pd 39%"}, {"frequency_cm-1": 66, "symmetry": "Eu (⊥ c)", "relative_intensity": 0, "raman_active": false, "kinetic_energy": "Se 39%, Pd 31%, S 28%"}, {"frequency_cm-1": 78, "symmetry": "Eg", "relative_intensity": null, "raman_active": true, "kinetic_energy": "S 49%, Se 38%", "motion": "shifts PS groups"}, {"frequency_cm-1": 96, "symmetry": "Eu (⊥ c)", "relative_intensity": 0, "raman_active": false, "kinetic_energy": "Pd 79%"}, {"frequency_cm-1": 109, "symmetry": "A2u (∥ c)", "relative_intensity": 0, "raman_active": false, "kinetic_energy": "Pd 89%"}, {"frequency_cm-1": 116, "symmetry": "Eu (⊥ c)", "relative_intensity": 0, "raman_active": false, "kinetic_energy": "S 45%, Se 38%, Pd 16%"}, {"frequency_cm-1": 134, "symmetry": "Eg", "relative_intensity": null, "raman_active": true, "kinetic_energy": "Se 57%, S 38%"}, {"frequency_cm-1": 147, "symmetry": "A1g", "relative_intensity": null, "raman_active": true, "kinetic_energy": "Se 67%, S 18%, P 15%"}, {"frequency_cm-1": 160, "symmetry": "Eu (⊥ c)", "relative_intensity": 3, "raman_active": false, "kinetic_energy": "Se 78%"}, {"frequency_cm-1": 161, "symmetry": "A2g", "relative_intensity": null, "raman_active": false, "kinetic_energy": "Se 100%"}, {"frequency_cm-1": 163, "symmetry": "Eg", "relative_intensity": null, "raman_active": true, "kinetic_energy": "Se 92%"}, {"frequency_cm-1": 183, "symmetry": "A2u (∥ c)", "relative_intensity": 5, "raman_active": false, "kinetic_energy": "Se 64%, S 17%, P 16%"}, {"frequency_cm-1": 189, "symmetry": "Eg", "relative_intensity": null, "raman_active": true, "kinetic_energy": "Se 96%"}, {"frequency_cm-1": 202, "symmetry": "A1g", "relative_intensity": null, "raman_active": true, "kinetic_energy": "Se 77%"}, {"frequency_cm-1": 226, "symmetry": "Eu (⊥ c)", "relative_intensity": 1, "raman_active": false, "kinetic_energy": "Pd 68%, Se 30%"}, {"frequency_cm-1": 236, "symmetry": "A2u (∥ c)", "relative_intensity": 0, "raman_active": false, "kinetic_energy": "Pd 62%, Se 38%"}, {"frequency_cm-1": 237, "symmetry": "A1u", "relative_intensity": null, "raman_active": false, "kinetic_energy": "Pd 61%, Se 39%"}, {"frequency_cm-1": 240, "symmetry": "Eu (⊥ c)", "relative_intensity": 0, "raman_active": false, "kinetic_energy": "Pd 67%, Se 31%"}, {"frequency_cm-1": 264, "symmetry": "A1g", "relative_intensity": null, "raman_active": true, "kinetic_energy": "Se 56%, S 28%, P 16%"}, {"frequency_cm-1": 267, "symmetry": "A2u (∥ c)", "relative_intensity": 0, "raman_active": false, "kinetic_energy": "Se 41%, S 31%, P 17%"}, {"frequency_cm-1": 390, "symmetry": "Eg", "relative_intensity": null, "raman_active": true, "kinetic_energy": "P 81%, Se 17%", "motion": "stretches P–Se"}, {"frequency_cm-1": 392, "symmetry": "Eu (⊥ c)", "relative_intensity": 8, "raman_active": false, "kinetic_energy": "P 78%, Se 19%", "motion": "stretches P–Se"}, {"frequency_cm-1": 696, "symmetry": "A2u (∥ c)", "relative_intensity": 100, "raman_active": false, "kinetic_energy": "P 58%, S 42%", "motion": "stretches P–S"}, {"frequency_cm-1": 699, "symmetry": "A1g", "relative_intensity": null, "raman_active": true, "kinetic_energy": "P 58%, S 42%", "motion": "stretches P–S"}]}, "ground_state": {"method": "r²SCAN+rVV10", "program": "dft", "energy_above_hull_meV_per_atom": 13, "magnetic_order": "none"}, "notes_on_the_results": {"notes": ["The Born charges, as means over directions and each element's atoms, are 0.03 for Pd, 2.60 for P, −0.43 for Se and −1.34 for S. A line's dipole needn't follow from the mean Born charges, since their principal values run from 1.30 to 5.20 for P, from −0.74 to 0.05 for Se and from −3.13 to −0.45 for S."]}, "run_times": {"this_property": ["r²SCAN+rVV10 finite-difference Γ-point phonons with their ground state (13 atoms, 5×5×5 k-mesh): 2.1 min on 16 vCPUs (Intel Xeon).", "r²SCAN DFPT permittivity and Born charges with their ground state (13 atoms, 5×5×5 k-mesh, further k-points of its own for the field's response): 43 s on 16 vCPUs (AMD EPYC).", "Together these used 45 vCPU-minutes."]}}